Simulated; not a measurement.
{"formula": "Cs3RbCa2F9", "space_group": "P-3m1", "property": "electric field gradients and quadrupole couplings", "method": {"name": "r²SCAN", "program": "dft", "known_error": "In our tests on 74 crystals, none a known magnet or with a U, 83 quadrupole couplings lay typically 10% from the measured ones, but small ones can be far off, and in four salts with nearly degenerate d orbitals Fe's Mössbauer splittings were mostly 1.6 to 3 times too large."}, "notes": ["The gradients are for atoms at rest. Vzz is the tensor's principal value of largest size. A coupling is the size of eQVzz/h, for the isotope's tabulated quadrupole moment Q (Stone, IAEA, INDC(NDS)-0833, 2021). A site's number counts its element's sites in the structure's order.", "The gradients are those of the magnetic state, whose order, uneven filling of the orbitals or slight distortion can give a site a gradient or an asymmetry that the structure's symmetry forbids. Where it makes a site's atoms differ, the largest is given. An NQR line leaves out the hyperfine field of that order, which would split it.", "The remaining notes are on the crystal's structure and ground state.", "r²SCAN can give a metal moments that are too large, or that the real one lacks, and can choose the wrong order."], "caution": "Some of these results are doubtful; see the notes after them.", "structure": {"cell": {"a": 6.618, "c": 8.286}, "sites": [["Cs", "1a", 0, 0, 0], ["Cs", "2d", "1/3", "2/3", 0.349], ["Rb", "1b", 0, 0, 0.5], ["Ca", "2d", "1/3", "2/3", 0.8591], ["F", "3e", 0.5, 0, 0], ["F", "6i", 0.1837, 0.8163, 0.6887]], "relaxed_in": "r²SCAN", "starting_structure": "a calculated one from the Alexandria database"}, "values": {"sites": {"Cs1": {"Vzz_1e21_V_per_m2": 2.5, "asymmetry": 0.0, "isotope": "133Cs", "quadrupole_coupling_size_MHz": 0.207, "highest_NQR_line_MHz": 0.044}, "Cs2": {"Vzz_1e21_V_per_m2": -0.28, "asymmetry": 0.0, "isotope": "133Cs", "quadrupole_coupling_size_MHz": 0.023, "highest_NQR_line_MHz": 0.005}, "Rb": {"Vzz_1e21_V_per_m2": 1.39, "asymmetry": 0.0, "Vzz_axis": "along c", "isotope": "87Rb", "quadrupole_coupling_size_MHz": 4.5, "highest_NQR_line_MHz": 2.25}, "Ca": {"Vzz_1e21_V_per_m2": -0.2, "asymmetry": 0.0, "isotope": "43Ca", "quadrupole_coupling_size_MHz": 0.195, "highest_NQR_line_MHz": 0.042}, "F1": {"Vzz_1e21_V_per_m2": 1.15, "asymmetry": 0.29}, "F2": {"Vzz_1e21_V_per_m2": 5.39, "asymmetry": 0.35}}}, "ground_state": {"method": "r²SCAN", "program": "dft", "energy_above_hull_meV_per_atom": 75, "magnetic_order": "ferromagnetic", "kind_of_order_is_decided_in_this_method": false}, "notes_on_the_results": {"notes": ["At Cs1, Cs2, Ca, F1 and F2, a coarser mesh of k-points may change the gradient by up to a quarter, or by 0.04 × 10²¹ V/m² where it is small.", "The remaining notes are on the crystal's structure and ground state.", "The magnetic order is undecided, since the lowest states are too close to rank with confidence.", "The ground state's Fermi level lies less than 0.1 eV below a gap of about 7.3 eV, with 1 hole between them for every 15 atoms. The crystal's carriers and moments are those of holes in its anions' p bands. A functional without exact exchange spreads such holes too far, and so can a hybrid on the same symmetric structure. A real crystal would probably trap them, on single anions or in bonds between two, and not be a magnetic metal."]}, "run_times": {"this_property": ["r²SCAN single point with electric field gradients, 2 runs (15 atoms, spin-polarised): 30 s (800 k-points) and 33 s (288 k-points) on 16 vCPUs."]}}